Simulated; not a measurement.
{"formula": "Mg30ZnNbO32", "space_group": "P4/mmm", "property": "relaxed structure and formation energy", "method": {"name": "r²SCAN", "program": "dft", "known_error": "On oxides and halides in our tests, it missed measured formation enthalpies by 0.07 eV per atom and volumes by 1% on average. Its competing phases and elements may have used any of our builds. Put on one zero, their energies agreed within 0.13 meV per atom in nine of ten, but about one magnetic run in fifty ended in another state."}, "notes": ["A learned potential took the relaxation's first steps, and DFT finished it. No distortion of lower symmetry was looked for, except any that an order of spins or orbitals brings, so the crystal may be unstable against one.", "The hull is built from a list of measured and predicted phases of these elements, in the same method. Most of those were relaxed by a learned potential and then loosely by DFT, which in a few left the potential's cell as it was.", "In our tests the cohesive energies of 22 transition metals missed by 0.4 eV per atom on average, and a compound carries its elements' errors in proportion.", "A label such as Mg1 counts that element's sites, in the structure's order.", "The formation energy is relative to hcp Mg, hcp Zn, bcc Nb and O₂ molecules.", "r²SCAN can choose the wrong magnetic order, or give one to a crystal that really has none."], "caution": "Some of these results are doubtful; see the notes after them.", "values": {"formation_energy_eV_per_atom": -2.858, "energy_above_hull_meV_per_atom": 64, "cohesive_energy_eV_per_atom": 5.2, "band_gap_eV": 1.28, "density_g_per_cm3": 3.85, "volume_Å3_per_atom": 9.43, "magnetic_order": "ferromagnetic", "kind_of_order_is_decided_in_this_method": false, "net_moment_μB_per_formula_unit": 3.0, "dimensions_of_bonding": 3, "is_polar": false, "nearest_neighbours_Å": {"Mg–O": 2.01, "Zn–O": 2.01, "Nb–O": 2.21}, "neighbours": {"Mg1, Mg2, Mg3 and Mg4": "6 O at 2.01 to 2.13 Å [MgO₆ octahedron]", "Mg5, Mg6, Mg7 and Mg8": "6 O at 2.09 to 2.13 Å [MgO₆ octahedron, angles 87 to 95°]", "Zn": "6 O (2 at 2.01 and 4 at 2.16 Å) [ZnO₆ octahedron]", "Nb": "6 O (2 at 2.21 and 4 at 2.22 Å) [NbO₆ octahedron]", "O1, O3, O4, O5 and O8": "6 Mg at 2.09 to 2.13 Å", "O2": "1 Zn at 2.01 Å, 4 Mg at 2.13 Å and 1 Nb at 2.21 Å", "O6": "5 Mg (1 at 2.07, 2 at 2.09 and 2 at 2.11 Å) and 1 Zn at 2.16 Å", "O7": "5 Mg (1 at 2.01 and 4 at 2.13 Å) and 1 Nb at 2.22 Å"}, "shortest_distances_of_other_pairs_Å": {"Mg–Mg": 2.96, "Mg–Zn": 2.99, "Mg–Nb": 3.01}, "lowest_mixture_of_other_formulas": [{"formula": "MgO", "space_group": "Fm-3m", "share_of_atoms": 0.887, "formation_energy_eV_per_atom": -2.973, "structure_is_from": "the Materials Project"}, {"formula": "Mg4Nb2O9", "space_group": "P-3c1", "share_of_atoms": 0.094, "formation_energy_eV_per_atom": -3.001, "structure_is_from": "the Materials Project"}, {"formula": "NbZn3", "space_group": "Pm-3m", "share_of_atoms": 0.011, "formation_energy_eV_per_atom": -0.203, "structure_is_from": "the Materials Project"}, {"formula": "NbZn16", "space_group": "Cmcm", "share_of_atoms": 0.008, "formation_energy_eV_per_atom": -0.055, "structure_is_from": "the Materials Project"}], "energy_above_that_mixture_meV_per_atom": 64}, "structure": {"cell": {"a": 8.454, "c": 8.448}, "sites": [["Mg", "1a", 0, 0, 0], ["Mg", "1b", 0, 0, 0.5], ["Mg", "2e", 0, 0.5, 0.5], ["Mg", "2f", 0, 0.5, 0], ["Mg", "4j", 0.2499, 0.2499, 0], ["Mg", "4k", 0.248, 0.248, 0.5], ["Mg", "8s", 0.2498, 0, 0.2497], ["Mg", "8t", 0.2477, 0.5, 0.2478], ["Zn", "1c", 0.5, 0.5, 0], ["Nb", "1d", 0.5, 0.5, 0.5], ["O", "2g", 0, 0, 0.2497], ["O", "2h", 0.5, 0.5, 0.2385], ["O", "4i", 0, 0.5, 0.2488], ["O", "4l", 0.2492, 0, 0], ["O", "4m", 0.2483, 0, 0.5], ["O", "4n", 0.2448, 0.5, 0], ["O", "4o", 0.2376, 0.5, 0.5], ["O", "8r", 0.2504, 0.2504, 0.25]], "relaxed_in": "r²SCAN", "before_relaxation": {"source": "a calculated one from the Materials Project", "space_group": "P4/mmm", "cell": {"a": 8.563, "c": 8.563}, "sites": [["Mg", "1a", 0, 0, 0], ["Mg", "1b", 0, 0, 0.5], ["Mg", "2e", 0, 0.5, 0.5], ["Mg", "2f", 0, 0.5, 0], ["Mg", "4j", 0.2502, 0.2502, 0], ["Mg", "4k", 0.2483, 0.2483, 0.5], ["Mg", "8s", 0.2501, 0, 0.2499], ["Mg", "8t", 0.2482, 0.5, 0.2481], ["Zn", "1c", 0.5, 0.5, 0], ["Nb", "1d", 0.5, 0.5, 0.5], ["O", "2g", 0, 0, 0.2498], ["O", "2h", 0.5, 0.5, 0.2396], ["O", "4i", 0, 0.5, 0.2489], ["O", "4l", 0.2496, 0, 0], ["O", "4m", 0.2486, 0, 0.5], ["O", "4n", 0.2451, 0.5, 0], ["O", "4o", 0.2379, 0.5, 0.5], ["O", "8r", 0.2505, 0.2505, 0.2501]]}}, "notes_on_the_results": {"notes": ["Another state ties with parallel spins, which are shown by convention.", "Through its 6 O, each Mg shares edges with 10 to 12 Mg, 0 to 1 Zn and 0 to 1 Nb, and corners with 4 to 6 Mg (Mg–O–Mg 175 to 180°), 0 to 2 Zn and 0 to 2 Nb. Through its 6 O, Zn shares edges with 12 Mg, and corners with 4 Mg and 2 Nb. Through its 6 O, Nb shares edges with 12 Mg, and corners with 4 Mg and 2 Zn.", "The magnetic order is undecided, since the lowest states are too close to rank with confidence. The spins lie 8.4 Å or more apart and hardly couple, so they would be paramagnetic at all but the lowest temperatures.", "The gap depends on the order: in r²SCAN and on the same k-points, another state, with opposed spins and no net moment, has a gap that is 0.08 eV wider.", "Whether the band gap is direct is left open, since the calculated cell is nearly 32 copies of a smaller one, whose bands it folds together.", "Without a U, the gap in r²SCAN of a compound with moments on an open d shell can be several times too narrow."]}, "run_times": {"relaxation_and_ground_state": ["The learned potential PET-MAD, first guess at the structure, which DFT may not use (64 atoms): 17 s on 4 vCPUs (AMD EPYC).", "r²SCAN single point, 12 runs (spin-polarised): from 6 s (64 atoms, 3×3×3 k-mesh, light settings) to 1.9 min (128 atoms, 75 k-points) on 16 vCPUs, summing to 7.2 min.", "r²SCAN single point (64 atoms, 3×3×3 k-mesh, light settings): 40 s on 4 vCPUs (Intel Xeon).", "r²SCAN relaxation (64 atoms, 36 k-points, spin-polarised, 5 steps): 18 s on 16 vCPUs (AMD EPYC).", "r²SCAN single point with band energies, 2 runs (64 atoms, 150 k-points, spin-polarised): 45 s (bands at 53 k-points) and 59 s (bands at 22 k-points) on 16 vCPUs.", "r²SCAN single point, 2 runs (64 atoms, 150 k-points, spin-polarised): 46 s to 2.7 min each on 16 vCPUs.", "r²SCAN relaxation, 2 runs (64 atoms, spin-polarised): 35 s (3×3×3 k-mesh, 3 steps) and 43 s (36 k-points, 2 steps) on 16 vCPUs (AMD EPYC).", "Together these used 3.8 vCPU-hours."]}}